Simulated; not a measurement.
{"formula": "ScAlSi", "space_group": "P-62m", "property": "electric field gradients and quadrupole couplings", "method": {"name": "r²SCAN", "program": "dft", "known_error": "In our tests on 74 crystals, 83 quadrupole couplings of various elements lay typically 10% from the measured ones, and within 25% four times in five, though small ones can be far off."}, "notes": ["The gradients are for atoms at rest. Vzz is the tensor's principal value of largest size. A coupling is the size of eQVzz/h, for the isotope's tabulated quadrupole moment Q (Stone, IAEA, INDC(NDS)-0833, 2021). A site's number counts its element's sites in the structure's order."], "caution": "Some of these results are doubtful; see the notes after them.", "structure": {"cell": {"a": 6.78, "c": 3.857}, "sites": [["Sc", "3f", 0.3898, 0, 0], ["Al", "3g", 0.7405, 0, 0.5], ["Si", "1a", 0, 0, 0], ["Si", "2d", "1/3", "2/3", 0.5]], "relaxed_in": "r²SCAN", "starting_structure": "a calculated one from the Open Quantum Materials Database"}, "values": {"sites": {"Sc": {"Vzz_1e21_V_per_m2": 0.19, "asymmetry": 0.87, "isotope": "45Sc", "quadrupole_coupling_size_MHz": 1.02, "highest_NQR_line_MHz": 0.201}, "Al": {"Vzz_1e21_V_per_m2": -0.51, "asymmetry": 0.1, "Vzz_axis": "at right angles to c", "isotope": "27Al", "quadrupole_coupling_size_MHz": 1.79, "highest_NQR_line_MHz": 0.536}, "Si1": {"Vzz_1e21_V_per_m2": 2.37, "asymmetry": 0.0}, "Si2": {"Vzz_1e21_V_per_m2": -2.26, "asymmetry": 0.0}}}, "ground_state": {"method": "r²SCAN", "program": "dft", "energy_above_hull_meV_per_atom": 54, "magnetic_order": "none"}, "notes_on_the_results": {"notes": ["Among the atoms of Al, Vzz lies along 3 different directions.", "By Löwdin's projections, Al's p orbital along the axis of Vzz holds 0.78 electrons, and the two across it 0.74 each on average. These counts move charge from anions to cations, so they compare only between sites with like neighbours, and to about 0.03 electron. In our tests an imbalance of under 0.2 electron followed the gradient poorly.", "At Sc, Si1 and Si2, a coarser mesh of k-points may change the gradient by up to a quarter, or by 0.04 × 10²¹ V/m² where it is small.", "Where the asymmetry is near 1, Vzz's sign and axis say little.", "The remaining notes are on the crystal's structure and ground state.", "Another structure of this formula, one built by analogy with a form of ScAlGe, in space group Cmcm, lies 43 meV per atom below the crystal."]}, "run_times": {"this_property": ["r²SCAN single point with electric field gradients (9 atoms, 3,024 k-points): 11 s on 16 vCPUs (Intel Xeon).", "r²SCAN single point with electric field gradients (9 atoms, 1,700 k-points): 31 s on 4 vCPUs (Intel Xeon).", "r²SCAN single point (9 atoms, 832 k-points): 21 s on 4 vCPUs (Intel Xeon).", "Together these used 6.4 vCPU-minutes."]}}